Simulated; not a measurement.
{"formula": "TlBSe3", "space_group": "Cc", "property": "Seebeck coefficient against doping and temperature", "of": {"carriers": "holes"}, "method": {"name": "Boltzmann equation at a constant relaxation time, on r²SCAN's bands with spin–orbit coupling", "program": "The DFT code and BoltzTraP2 26.3.1", "known_error": "In our only tests with gaps over 1 eV in r²SCAN, on three oxides and TiCoSb, whose gaps reach 2.2 eV, it fell short of all 14 measured coefficients, typically by a third."}, "notes": ["BoltzTraP2 interpolated the bands from 306 k-points that symmetry leaves distinct, and misses further points near the edges by about 1 meV.", "Each mass is that of one parabolic band with as many holes and the same conductivity or Seebeck coefficient. Those are of the holes alone, and count the undoped crystal's own among them.", "The values without an axis are for grains of all orientations side by side. In so low a symmetry the axes are the conductivity's principal ones, which are found anew at each doping and temperature.", "While one sign of carrier conducts, the coefficient depends on how the relaxation time changes with energy, and not on its length. The second set of values has scattering in proportion to the density of states, which in doped crystals missed measurements by more, nearly always falling short, and sometimes had the wrong sign.", "The highest power factor is sought among the dopings of 10¹⁷ to 10²¹ per cm³ that give the coefficient the carriers' own sign, and leave the Fermi level within 0.5 eV of the gap.", "Doping only moves the Fermi level in the static crystal's bands, which is crude at 10²¹ per cm³. Phonon drag and polarons are left out, and whether the crystal can be so doped or so heated isn't calculated."], "caution": "Some of these results are doubtful; see the notes after them.", "values": {"net_doping_per_cm3": [1e+18, 1e+19, 1e+20, 1e+21], "seebeck_coefficient_microvolt_per_K": {"300 K": [537, 340, 155, 40], "600 K": [624, 426, 232, 76], "900 K": [590, 475, 280, 106]}, "seebeck_coefficient_with_scattering_by_density_of_states_microvolt_per_K": {"300 K": [492, 296, 119, 12], "600 K": [575, 378, 186, 29], "900 K": [439, 421, 227, 50]}, "seebeck_coefficient_by_axis_microvolt_per_K": {"best conducting": {"300 K": [537, 340, 155, 41], "600 K": [623, 425, 232, 76], "900 K": [641, 475, 280, 106]}, "second": {"300 K": [530, 333, 148, 31], "600 K": [611, 413, 220, 61], "900 K": [573, 459, 265, 90]}, "third": {"300 K": [561, 364, 177, 52], "600 K": [653, 455, 260, 94], "900 K": [489, 502, 307, 124]}}, "conductivity_over_relaxation_time_1e18_per_ohm_m_s": {"300 K": [0.023, 0.23, 2.3, 19], "600 K": [0.022, 0.22, 2.2, 18], "900 K": [0.021, 0.2, 1.9, 16]}, "conductivity_over_relaxation_time_by_axis_1e18_per_ohm_m_s": {"best conducting": {"300 K": [0.036, 0.36, 3.5, 29], "600 K": [0.033, 0.33, 3.3, 27], "900 K": [0.031, 0.3, 2.9, 24]}, "second": {"300 K": [0.026, 0.26, 2.4, 17], "600 K": [0.022, 0.22, 2.1, 15], "900 K": [0.02, 0.19, 1.8, 13]}, "third": {"300 K": [0.0087, 0.088, 0.95, 12], "600 K": [0.01, 0.1, 1.1, 12], "900 K": [0.012, 0.11, 1.1, 10]}}, "undoped_seebeck_coefficient_microvolt_per_K": {"600 K": -468, "900 K": -300}, "undoped_seebeck_coefficient_with_scattering_by_density_of_states_microvolt_per_K": {"600 K": -758, "900 K": -483}, "undoped_seebeck_coefficient_by_axis_microvolt_per_K": {"best conducting": {"600 K": -799, "900 K": -524}, "second": {"600 K": -453, "900 K": -316}, "third": {"600 K": 66, "900 K": 89}}, "undoped_conductivity_over_relaxation_time_1e18_per_ohm_m_s": {"600 K": 0.00018, "900 K": 0.01}, "undoped_conductivity_over_relaxation_time_by_axis_1e18_per_ohm_m_s": {"best conducting": {"600 K": 0.00023, "900 K": 0.013}, "second": {"600 K": 0.00018, "900 K": 0.01}, "third": {"600 K": 0.00014, "900 K": 0.0079}}, "undoped_carriers_of_each_sign_per_cm3": {"600 K": 2200000000000000.0, "900 K": 1.5e+17}, "fermi_level_below_the_valence_band_top_eV": {"300 K": [-0.1, -0.04, 0.04, 0.24], "600 K": [-0.25, -0.13, 0.0, 0.22], "900 K": [-0.42, -0.25, -0.06, 0.2]}, "conductivity_mass_in_electron_masses": {"300 K": [1.2, 1.2, 1.2, 1.5], "600 K": [1.3, 1.3, 1.3, 1.6], "900 K": [1.4, 1.4, 1.5, 1.8]}, "seebeck_mass_in_electron_masses": {"300 K": [1.4, 1.4, 1.4, 1.4], "600 K": [1.4, 1.4, 1.4, 1.3], "900 K": [1.3, 1.3, 1.3, 1.3]}, "highest_power_factor_over_relaxation_time_1e10_W_per_m_K2_s": {"300 K": 5.6, "600 K": 14, "900 K": 21}, "doping_at_that_power_factor_per_cm3": {"300 K": 1e+20, "600 K": 3e+20, "900 K": 4e+20}, "seebeck_coefficient_at_that_power_factor_microvolt_per_K": {"300 K": 139, "600 K": 148, "900 K": 164}, "gap_of_these_bands_eV": 1.07}, "structure": {"cell": {"a": 7.366, "b": 12.324, "c": 6.207, "beta": 116.77}, "sites": [["Tl", "4a", 0, 0.169, 0], ["B", "4a", 0.0341, 0.4774, 0.5981], ["Se", "4a", 0.208, 0.4481, 0.9583], ["Se", "4a", 0.2748, 0.066, 0.5415], ["Se", "4a", 0.4214, 0.1643, 0.9096]], "relaxed_in": "r²SCAN", "starting_structure": "a measured one from the Crystallography Open Database"}, "ground_state": {"method": "r²SCAN", "program": "dft", "energy_above_hull_meV_per_atom": 5, "magnetic_order": "none"}, "notes_on_the_results": {"notes": ["The undoped crystal's own electrons and holes change the coefficient by 10 μV/K or more up to 10¹⁸ per cm³ at 900 K, and the second set's often at heavier doping and lower temperature too. Those values hang on the gap, and on giving electrons and holes the same relaxation time. r²SCAN usually makes a gap too narrow. HSE06 gives these bands a gap of 1.56 eV.", "The bands have a gap of 1.07 eV, against a gap of 1.15 eV without spin–orbit coupling.", "Within 0.3 eV of their top, the valence bands have maxima at Γ (one valley).", "The undoped values hang on the gap, and the coefficient above all on the assumption that electrons and holes have the same relaxation time. At 600 K they hold only for a perfect crystal, since a real one's defects can outnumber so few carriers. At 600 K the coefficient can be tens of μV/K off, since the sums count no state over 18 kT from the Fermi level. At 300 K the gap is too wide for the sums to give them.", "The remaining notes are on the crystal's structure and ground state.", "An estimate puts this formula's other structure higher. It rests on a stored DFT result in the DFT code's r²SCAN+rVV10, shifted by a fit to the scale of the DFT code's r²SCAN. Only the shift depends on a structure that a learned potential relaxed.", "Without spin–orbit coupling, a narrow gap in r²SCAN of a compound of Sb, Te, Hg or Tl can be too wide as well as too narrow."]}, "run_times": {"this_property": ["r²SCAN+SOC single point with band energies, 3 runs (10 atoms, 36 k-points): from 32 s (bands at 48 k-points) to 1.8 min (bands at 204 k-points) on 16 vCPUs (Intel Xeon), summing to 3.0 min.", "BoltzTraP2, band interpolation and Boltzmann transport (10 atoms, 14 bands, 306 irreducible k-points): 5 s on 4 vCPUs (AMD EPYC).", "BoltzTraP2, band interpolation and search for valleys (10 atoms, 14 bands, 306 irreducible k-points): 3 s on 4 vCPUs (AMD EPYC).", "Together these used 48 vCPU-minutes."]}}